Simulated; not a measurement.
{"formula": "AgBiMo2O8", "space_group": "I-4", "property": "band gap under pressure", "method": {"name": "r²SCAN, from cells of slightly less and more volume with the shape and atoms relaxed, at 0 K", "program": "dft", "known_error": "In our tests of r²SCAN on nine mostly stiff crystals without moments, the gap's dE/d ln V was on average 1.0 eV from the measured one and its dE/dP 7 meV per GPa, though a soft crystal's error per GPa can be many times that."}, "notes": ["The slopes leave out spin–orbit coupling, which can change them.", "The remaining notes are on the crystal's structure and ground state.", "r²SCAN puts Cu's and Ag's filled d levels too high, so such a compound's gap is typically 0.8 to 1.5 eV too narrow, and can close.", "With spin–orbit coupling a gap in r²SCAN is usually too narrow, so it needn't be nearer the real one than the gap without."], "values": {"gap_slope_with_pressure_meV_per_GPa": -30.3, "gap_slope_with_log_volume_eV": 2.71, "least_direct_gap_slope_with_log_volume_eV": 2.14, "hydrostatic_bulk_modulus_GPa": 89.3}, "structure": {"cell": {"a": 5.286, "c": 11.486}, "sites": [["Ag", "2a", 0, 0, 0], ["Bi", "2c", 0, 0.5, 0.25], ["Mo", "2b", 0, 0, 0.5], ["Mo", "2d", 0, 0.5, 0.75], ["O", "8g", 0.1443, 0.238, 0.4126], ["O", "8g", 0.1559, 0.7398, 0.8319]], "relaxed_in": "r²SCAN", "starting_structure": "a calculated one from the Open Quantum Materials Database"}, "ground_state": {"method": "r²SCAN", "program": "dft", "energy_above_hull_meV_per_atom": 0, "band_gap_eV": 2.37, "band_gap_with_spin_orbit_eV": 1.93, "magnetic_order": "none"}, "notes_on_the_results": {"notes": ["With 2% less and more volume (steps of 0.02 in ln V), and the shape and atoms relaxed, the pressure changes by +1.88 and −1.70 GPa, which is a bulk modulus of 89.3 GPa. Each 1% of volume changes a by 0.28% and c by 0.44%.", "The r²SCAN gap changes by −55 meV when squeezed and by +53 meV when stretched, so dE/d ln V is 2.71 eV and dE/dP is −30.3 meV per GPa.", "The least direct gap changes by −43 meV when squeezed and by +43 meV when stretched, so its dE/d ln V is 2.14 eV and its dE/dP is −24.0 meV per GPa."]}, "run_times": {"this_property": ["r²SCAN relaxation in a fixed cell, 5 runs (12 atoms, 245 k-points): from 8 s (1 step) to 21 s (4 steps) on 16 vCPUs (AMD EPYC), summing to 59 s.", "r²SCAN single point with band energies, 3 runs (12 atoms, 75 k-points, bands at 28 k-points): 11 to 12 s each on 4 vCPUs (AMD EPYC), summing to 34 s.", "Together these used 18 vCPU-minutes."]}}